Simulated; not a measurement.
{"formula": "Na2Ti2Si2O9", "space_group": "Pbcn", "property": "electric field gradients and quadrupole couplings", "method": {"name": "r²SCAN", "program": "dft", "known_error": "In our tests on 74 crystals, 83 quadrupole couplings of various elements lay typically 10% from the measured ones, and within 25% four times in five, though small ones can be far off."}, "notes": ["The gradients are for atoms at rest. Vzz is the tensor's principal value of largest size. A coupling is the size of eQVzz/h, for the isotope's tabulated quadrupole moment Q (Stone, IAEA, INDC(NDS)-0833, 2021). A site's number counts its element's sites in the structure's order.", "The remaining notes are on the crystal's structure and ground state.", "In a wide-gap oxide of Ti, V, Nb, Ta, Mo or W, the gap in r²SCAN is typically 0 to 15% below the measured edge of absorption, by our tests."], "caution": "Some of these results are doubtful; see the notes after them.", "structure": {"cell": {"a": 8.691, "b": 5.229, "c": 14.486}, "sites": [["Na", "8d", 0.062, 0.1416, 0.1538], ["Ti", "8d", 0.1515, 0.3686, 0.8304], ["Si", "8d", 0.1579, 0.298, 0.527], ["O", "4c", 0, 0.505, 0.25], ["O", "8d", 0.0079, 0.2562, 0.927], ["O", "8d", 0.1659, 0.2984, 0.4157], ["O", "8d", 0.1817, 0.0575, 0.7764], ["O", "8d", 0.2343, 0.437, 0.0676]], "relaxed_in": "r²SCAN", "starting_structure": "a measured one from the Crystallography Open Database"}, "values": {"sites": {"Na": {"Vzz_1e21_V_per_m2": -0.72, "asymmetry": 0.87, "Vzz_axis": "at 30° to its shortest bond (to O)", "isotope": "23Na", "quadrupole_coupling_size_MHz": 1.81, "highest_NQR_line_MHz": 1.01}, "Ti": {"Vzz_1e21_V_per_m2": 3.15, "asymmetry": 0.45, "isotope": "49Ti", "quadrupole_coupling_size_MHz": 18.8, "highest_NQR_line_MHz": 3.94}, "Si": {"Vzz_1e21_V_per_m2": -3.14, "asymmetry": 0.3}, "O1": {"Vzz_1e21_V_per_m2": 1.82, "asymmetry": 0.42, "isotope": "17O", "quadrupole_coupling_size_MHz": 1.13, "highest_NQR_line_MHz": 0.328}, "O2": {"Vzz_1e21_V_per_m2": 5.93, "asymmetry": 0.14, "isotope": "17O", "quadrupole_coupling_size_MHz": 3.67, "highest_NQR_line_MHz": 1.1}, "O3": {"Vzz_1e21_V_per_m2": 5.22, "asymmetry": 0.39, "isotope": "17O", "quadrupole_coupling_size_MHz": 3.23, "highest_NQR_line_MHz": 0.942}, "O4": {"Vzz_1e21_V_per_m2": 0.77, "asymmetry": 0.89, "isotope": "17O", "quadrupole_coupling_size_MHz": 0.478, "highest_NQR_line_MHz": 0.129}, "O5": {"Vzz_1e21_V_per_m2": 8.36, "asymmetry": 0.28, "isotope": "17O", "quadrupole_coupling_size_MHz": 5.18, "highest_NQR_line_MHz": 1.53}}}, "ground_state": {"method": "r²SCAN", "program": "dft", "energy_above_hull_meV_per_atom": 0, "magnetic_order": "none"}, "notes_on_the_results": {"notes": ["Where the asymmetry is near 1, Vzz's sign and axis say little."]}, "run_times": {"this_property": ["r²SCAN single point with electric field gradients (60 atoms, 60 k-points): 19 s on 16 vCPUs (AMD EPYC)."]}}